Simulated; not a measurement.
{"formula": "Ba2YGeS5", "space_group": "Cmc2_1", "property": "Seebeck coefficient against doping and temperature", "of": {"carriers": "electrons"}, "method": {"name": "Boltzmann equation at a constant relaxation time, on HSE06's bands with spin–orbit coupling, as our own script fitted them to its levels and r²SCAN's", "program": "The DFT code and BoltzTraP2 26.3.1", "known_error": "In our tests on five undoped semimetals at 300 K, it had the wrong sign in two, and missed the measured coefficients by 8 to 79 μV/K, while it gave another, Fe₂VAl, a false gap of about 1 eV. In later tests with the DFT code on ScAs and WSi₂, whose bands overlap by over 1 eV, it had the right signs, and missed their small coefficients by up to 7 μV/K. Our only test on a doped crystal whose bands overlap by over 0.1 eV in r²SCAN was Cu₃SbSe₄, which is really a semiconductor, and there it missed measured coefficients by up to 370 μV/K."}, "notes": ["Each mass is that of one parabolic band with as many electrons and the same conductivity or Seebeck coefficient. Those are of the electrons alone, and count the undoped crystal's own among them. The Seebeck mass is null where no such band was found.", "While one sign of carrier conducts, the coefficient depends on how the relaxation time changes with energy, and not on its length. The second set of values has scattering in proportion to the density of states, which in doped crystals missed measurements by more, nearly always falling short, and sometimes had the wrong sign. Among undoped semimetals it had the measured sign in CoSi, NbP, NbAs, TaAs and ScAs, but on r²SCAN's bands not in Fe₂VAl.", "Doping only moves the Fermi level in the static crystal's bands, which is crude at 10²¹ per cm³. Phonon drag and polarons are left out, and whether the crystal can be so doped or so heated isn't calculated."], "caution": "Some of these results are doubtful; see the notes after them.", "structure": {"cell": {"a": 4.294, "b": 17.641, "c": 12.523}, "sites": [["Ba", "4a", 0, 0.1187, 0], ["Ba", "4a", 0, 0.1277, 0.3574], ["Y", "4a", 0, 0.2023, 0.6596], ["Ge", "4a", 0, 0.4472, 0.2509], ["S", "4a", 0, 0.04, 0.6753], ["S", "4a", 0, 0.2997, 0.0229], ["S", "4a", 0, 0.319, 0.309], ["S", "4a", 0, 0.3495, 0.6774], ["S", "4a", 0, 0.4983, 0.9129]], "relaxed_in": "r²SCAN+rVV10", "starting_structure": "a calculated one from the Alexandria database"}, "values": {"net_doping_per_cm3": [1e+18, 1e+19, 1e+20, 1e+21], "seebeck_coefficient_microvolt_per_K": {"300 K": [-7, -7, 2, -2], "600 K": [0, 0, 0, -4], "900 K": [0, 0, 0, -4]}, "seebeck_coefficient_with_scattering_by_density_of_states_microvolt_per_K": {"300 K": [-1, -1, 0, 11], "600 K": [0, 0, 1, 24], "900 K": [1, 2, 5, 38]}, "seebeck_coefficient_by_axis_microvolt_per_K": {"a": {"300 K": [-7, -7, 2, 0], "600 K": [0, 0, 0, -1], "900 K": [0, 0, 0, 0]}, "b": {"300 K": [-4, -5, -2, -6], "600 K": [-8, -9, -23, -22], "900 K": [-48, -51, -90, -37]}, "c": {"300 K": [6, 6, 7, -46], "600 K": [8, 6, -17, -81], "900 K": [-59, -65, -138, -107]}}, "conductivity_over_relaxation_time_1e18_per_ohm_m_s": {"300 K": [120, 130, 120, 130], "600 K": [130, 130, 130, 130], "900 K": [130, 130, 130, 130]}, "conductivity_over_relaxation_time_by_axis_1e18_per_ohm_m_s": {"a": {"300 K": [370, 380, 370, 360], "600 K": [380, 380, 380, 370], "900 K": [380, 380, 380, 370]}, "b": {"300 K": [0.15, 0.15, 0.15, 3.3], "600 K": [0.15, 0.15, 0.16, 2.9], "900 K": [0.17, 0.17, 0.19, 2.5]}, "c": {"300 K": [0.31, 0.31, 0.28, 15], "600 K": [0.31, 0.31, 0.3, 15], "900 K": [0.36, 0.37, 0.42, 15]}}, "undoped_seebeck_coefficient_microvolt_per_K": {"300 K": -7, "600 K": 0, "900 K": 0}, "undoped_seebeck_coefficient_with_scattering_by_density_of_states_microvolt_per_K": {"300 K": -1, "600 K": 0, "900 K": 1}, "undoped_seebeck_coefficient_by_axis_microvolt_per_K": {"a": {"300 K": -7, "600 K": 0, "900 K": 0}, "b": {"300 K": -4, "600 K": -8, "900 K": -47}, "c": {"300 K": 6, "600 K": 8, "900 K": -58}}, "undoped_conductivity_over_relaxation_time_1e18_per_ohm_m_s": {"300 K": 120, "600 K": 130, "900 K": 130}, "undoped_conductivity_over_relaxation_time_by_axis_1e18_per_ohm_m_s": {"a": {"300 K": 370, "600 K": 380, "900 K": 380}, "b": {"300 K": 0.15, "600 K": 0.15, "900 K": 0.17}, "c": {"300 K": 0.31, "600 K": 0.31, "900 K": 0.36}}, "undoped_carriers_of_each_sign_per_cm3": {"300 K": 2e+21, "600 K": 2e+21, "900 K": 2.1e+21}, "fermi_level_above_the_conduction_band_bottom_eV": {"300 K": [1.96, 1.97, 2.04, 2.53], "600 K": [1.96, 1.97, 2.04, 2.52], "900 K": [1.96, 1.97, 2.04, 2.51]}, "conductivity_mass_in_electron_masses": {"300 K": [0.95, 0.96, 0.98, 1.1], "600 K": [0.96, 0.96, 0.99, 1.1], "900 K": [0.97, 0.97, 0.99, 1.1]}, "seebeck_mass_in_electron_masses": {"300 K": [null, null, null, 0.53], "600 K": [null, null, null, 0.49], "900 K": [null, null, null, 0.42]}, "highest_power_factor_over_relaxation_time_1e10_W_per_m_K2_s": {"300 K": 0.7, "600 K": 0.18, "900 K": 0.26}, "doping_at_that_power_factor_per_cm3": {"300 K": 1e+19, "600 K": 1e+21, "900 K": 1e+21}, "seebeck_coefficient_at_that_power_factor_microvolt_per_K": {"300 K": -7, "600 K": -4, "900 K": -4}, "overlap_of_these_bands_eV": 3.6}, "ground_state": {"method": "r²SCAN+rVV10", "program": "dft", "energy_above_hull_meV_per_atom": 71, "magnetic_order": "none"}, "notes_on_the_results": {"notes": ["The bands are r²SCAN's, corrected by a fit to HSE06's own levels at 48 k-points. Near the edges the fit misses a point that is left out of it by about 19 meV, on average.", "The bands have an overlap of 3.60 eV, against an overlap of 3.14 eV in r²SCAN with spin–orbit coupling. A narrow gap or an overlap can change much with the method, and these results with it. HSE06 was made self-consistent on a thin k-mesh, which can widen a narrow gap by about 0.05 eV.", "Within 0.3 eV of their bottom, the conduction bands have minima at the zone-boundary point k = (0, 1, 0.5) (one valley). Here k is in the reciprocal axes of the conventional cell. Near the conduction band's bottom the fit misses one of HSE06's own levels by 37 meV, so a valley there may be only the fit's, and the electrons' masses and coefficients may be well off. Valleys with a barrier of under 15 meV between them count as one.", "BoltzTraP2 interpolated the bands from 685 k-points that symmetry leaves distinct, and misses further points in and around the overlap by about 3 meV.", "If the real crystal has a gap, even HSE06 may leave it too narrow or closed, since the structure was relaxed without one, which can move the bonds that set it.", "The undoped crystal's own electrons and holes change the coefficient by 10 μV/K or more up to 10²⁰ per cm³ at 300 K, up to 10²⁰ at 600 K and up to 10²¹ at 900 K, and the second set's often at heavier doping and lower temperature too. Those values, of which some even have their sign reversed, hang on the overlap, and on giving electrons and holes the same relaxation time.", "The undoped values hang on the overlap, and the coefficient above all on the assumption that electrons and holes have the same relaxation time.", "The values without an axis are for grains of all orientations side by side. It can conduct under 5% as well along b and along c as it does at best, so the coefficient there is of little use, and a few carriers of the other sign can set it.", "The highest power factor is sought among the dopings of 10¹⁷ to 10²¹ per cm³ that give the coefficient the carriers' own sign, and leave the Fermi level within 0.5 eV of the overlap. At 600 and 900 K it is still rising at one of those limits. At 300, 600 and 900 K its coefficient is under 100 μV/K in size, so the carriers' own conduction of heat would leave a poor thermoelectric."]}, "run_times": {"this_property": ["r²SCAN single point (18 atoms, 24 k-points): 29 s on 4 vCPUs (Intel Xeon).", "r²SCAN single point (18 atoms, 180 k-points): 30 s on 16 vCPUs (Intel Xeon).", "r²SCAN single point with band energies (18 atoms, 120 k-points, bands at 118 k-points): 25 s on 16 vCPUs (AMD EPYC).", "r²SCAN+SOC single point with band energies, 13 runs (18 atoms, 120 k-points): from 37 s (bands at 21 k-points) to 3.5 min (bands at 68 k-points) on 16 vCPUs, summing to 24 min.", "Gaussian-process model of a hybrid's correction to the bands, 4 runs: 2 to 3 s each on 4 vCPUs (AMD EPYC), summing to 9 s.", "HSE06+SOC single point with band energies, 4 runs (18 atoms, 10 k-points, light settings): from 3.5 min (bands at 12 k-points) to 6.4 min (bands at 9 k-points) on 32 vCPUs (Intel Xeon), summing to 18 min.", "BoltzTraP2, band interpolation and Boltzmann transport (18 atoms, 54 bands, 685 irreducible k-points): 45 s on 4 vCPUs (AMD EPYC).", "BoltzTraP2, band interpolation and search for valleys (18 atoms, 54 bands, 685 irreducible k-points): 19 s on 4 vCPUs (AMD EPYC).", "Together these used 16 vCPU-hours."]}}